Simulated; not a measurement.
{"compound": "Al2(tBu)2(NEtMe)2Cl2", "formula": "C14H34Al2Cl2N2", "g_per_mol": 355.3, "ligands_with_charges_guessed_from_their_bond_lengths": {"tBu": "C[C-](C)C, bound by 1 C", "NEtMe": "CC[N-]C, bound by 1 N to 2 metal atoms", "Cl": "[Cl-], bound by 1 Cl"}, "crystal": "The start is a measured structure (at 213 K, Hecht, 2004, doi:10.1107/S1600536804021622; COD 2204267). As it's used here, it's in P-42_1c and is made of molecules, with 4 C14H34Al2Cl2N2 in a primitive cell.", "method": "Plane-wave PAW DFT in VASP 6.6.1, at 520 eV, without spin–orbit coupling. rev-vdW-DF2 relaxed the crystal, with its cell and in its starting symmetry unless a mode at Γ proved clearly unstable, and the free molecule. r²SCAN-D4, r²SCAN+rVV10 and, in all but the dearest crystals, PBE0-D4 are single points on those structures. The compound is taken to stay this crystal and to evaporate whole: melting, other crystal forms, the loss of a ligand and decomposition weren't calculated, so a value doesn't show that it can be sublimed. Each molecule is in a cube that keeps it over 9 Å from its images, with a dipole correction. The crystal's k-mesh is 2×2×1 for its energies, in a primitive cell of 11.9×11.9×14.3 Å, and repeats over at least 10.5 Å for its relaxation. PBE0's exact exchange is cut off at 7 Å in both phases. No other size of molecule was tried in the vapour. Its vibrations weren't calculated, so it has no vapour pressure, and the crystal's stability is untested.", "known_errors": ["In a check against measurements, rev-vdW-DF2 met our marks for enthalpies and temperatures, but missed our mark for changes between like compounds. They're mostly halides, carbonyls, cyclopentadienyls and β-diketonates, with no amide or alkoxide. Some vibrations, single points and gases' shapes were redone after its first scores.", "On 69 measured crystals the enthalpy's mean error was 13% in rev-vdW-DF2, 13% in r²SCAN-D4, 19% in r²SCAN+rVV10 and 11% in PBE0-D4, with biases of +8%, +3%, +17% and +3%. Part of that is the measurements', as two of one compound differ by 13% on average, in the 39 that have several. In rev-vdW-DF2 the change between 92 like pairs was off by 14 kJ/mol (81% of its mean size), with the right sign in 40 of the 53 changes of 10 kJ/mol or more.", "On 29, the kelvins at which a measured pressure is reached were off by 8%, 12%, 8% and 12%, in that order of methods, and the pressures by a mean 1.0, 1.6, 1.0 and 1.7 powers of ten. For the 16 metal-organics, hypothetical packings included, log10 of the calculated pressure over the measured one averaged +1.2, +1.9, +0.1 and +2.4, and 9 M(acac)3's entropies of sublimation were 12 to 20% too high, which r²SCAN+rVV10's high enthalpies offset.", "Hypothetical packings were off by 24% in 25 enthalpies and 15% in 6 temperatures, in rev-vdW-DF2. The worst temperature, ZrBr4's, was off by -44%.", "A second DFT program, our DFT code, repeated 44 early crystals' static energies on the same structures. It differed by a mean 1.5% in r²SCAN+rVV10, but was always lower in rev-vdW-DF2: by 4 to 7% for compounds with carbon, and by up to 18% for halides.", "In small crystals, 680 eV (six tested) or finer grids (five) moved the static energies by 0.6% at most. Another 3 Å on the least vacuum and the mesh's least repeat (eleven) moved them by up to 0.3%, or 2% in SbI3. A larger cell for the vibrations moved six crystals' entropies by up to 1.6%, and their lowest optical modes by up to 7%, but in 39 whose first cell had forces of over 0.04 eV/Å it moved the entropy by up to 6%, and in 17 of those a low mode by 10 to 58%. ", "For a random 30 early molecules of over 35 atoms, a longer search of the gas's shapes, from another seed, gained at most 0.6 kJ/mol (0.3% of the static energy). "], "spin": {"net_unpaired_electrons": "0", "about": "No other spin of the crystal's own molecule was calculated. The monomer's spin was chosen separately."}, "sublimation": [{"change": "Al2(tBu)2(NEtMe)2Cl2, crystal → Al2(tBu)2(NEtMe)2Cl2, gas", "static_energy_kJ_per_mol": {"rev-vdW-DF2": 126.5, "r²SCAN-D4": 109.0, "r²SCAN+rVV10": 125.6, "PBE0-D4": 104.2, "range": "22.3 kJ/mol, 19% of their mean size"}, "enthalpy_at_298_K_kJ_per_mol_guessed_as_2RT_less": {"rev-vdW-DF2": 121.6, "r²SCAN-D4": 104.0, "r²SCAN+rVV10": 120.6, "PBE0-D4": 99.3, "range": "22.3 kJ/mol, 20% of their mean size"}}, {"change": "1/2 Al2(tBu)2(NEtMe)2Cl2, crystal → AlC7ClH17N (the monomer), gas", "static_energy_kJ_per_mol": {"rev-vdW-DF2": 182.0, "r²SCAN-D4": 182.5, "r²SCAN+rVV10": 193.4, "PBE0-D4": 180.2, "range": "13.2 kJ/mol, 7% of their mean size"}, "enthalpy_at_298_K_kJ_per_mol_guessed_as_2RT_less": {"rev-vdW-DF2": 177.1, "r²SCAN-D4": 177.5, "r²SCAN+rVV10": 188.4, "PBE0-D4": 175.3, "range": "13.1 kJ/mol, 7% of their mean size"}}], "parts_of_the_first_static_energy_kJ_per_mol": {"parting_the_rigid_molecules_in_rev-vdW-DF2": 128.7, "their_relaxing_in_the_gas_in_rev-vdW-DF2": -2.2, "the_D4_term_of_r²SCAN-D4": 68.7, "the_D4_term_of_PBE0-D4": 105.8}, "in_rev-vdW-DF2": {"mean_bonds_Å": {"measured": {"Al–Cl": 2.145, "Al–C": 1.983, "Al–N": 1.952}, "relaxed_crystal": {"Al–Cl": 2.166, "Al–C": 1.995, "Al–N": 1.969}, "gas": {"Al–Cl": 2.153, "Al–C": 2.002, "Al–N": 1.978}}, "crystal": {"density_g_per_cm3": 1.162, "short_contacts_between_molecules_Å": {"Cl···H": 2.87, "Cl···C": 3.46, "H···H": 2.29}, "space_group": "P-42_1c", "hall_symbol": "P -4 2n", "cell_Å_and_degrees": [11.899, 11.899, 14.348, 90.0, 90.0, 90.0], "fractional_sites": "Cl 0.3366 0.9867 0.9562; Al 0.3831 0.9914 0.1021; N 0.5078 0.8852 0.1187; C 0.4259 0.7045 0.0539; C 0.2622 0.9831 0.2887; C 0.1748 0.8877 0.1522; C 0.1808 0.0972 0.1592; C 0.5109 0.8414 0.2159; C 0.5206 0.7907 0.0511; C 0.2464 0.9890 0.1826; H 0.4403 0.6412 0.9992; H 0.3439 0.7443 0.0400; H 0.4208 0.6597 0.1210; H 0.3067 0.9067 0.3117; H 0.1783 0.9821 0.3230; H 0.3080 0.0561 0.3169; H 0.2159 0.8066 0.1683; H 0.1555 0.8883 0.0770; H 0.0931 0.8885 0.1896; H 0.1622 0.1052 0.0842; H 0.2260 0.1740 0.1811; H 0.0987 0.0972 0.1960; H 0.5102 0.9105 0.2668; H 0.5878 0.7916 0.2277; H 0.4380 0.7875 0.2314; H 0.6020 0.7488 0.0654; H 0.5261 0.8273 0.9809"}, "gas": {"Al2(tBu)2(NEtMe)2Cl2": {"search": "The learned potential OrbMol-v2 relaxed 40 shaken starts, with any groups turned, and no other isomer tried. DFT relaxed the shape that it has in the crystal's start, and the potential's lowest. They ended within 0.3 kJ/mol.", "ligand_atoms_at_bonding_distance": "Al has 1 C and 1 Cl and 2 N (×2)", "dipole_D": 3.76, "structure_Å": "Cl 0.728 -2.712 0.854; Cl -1.793 0.054 2.323; Al 0.868 -1.007 -0.452; Al -0.904 0.915 0.562; N -0.975 -0.444 -0.879; N 1.042 0.611 0.680; C -1.981 -2.636 -1.687; C 1.544 1.544 2.993; C 1.812 -2.597 -2.644; C 3.557 -1.559 -1.190; C 2.424 -0.204 -2.954; C -1.094 3.524 -1.013; C -1.414 3.592 1.455; C -3.159 2.554 0.001; C -1.062 0.185 -2.223; C 1.810 1.682 -0.008; C -2.061 -1.462 -0.717; C 1.619 0.357 2.039; C 2.213 -1.306 -1.904; C -1.639 2.740 0.191; H -2.785 -3.351 -1.455; H -1.024 -3.170 -1.585; H -2.107 -2.333 -2.737; H 2.136 2.406 2.651; H 1.941 1.243 3.974; H 0.502 1.867 3.142; H 1.671 -3.447 -1.956; H 2.606 -2.883 -3.364; H 0.881 -2.473 -3.224; H 3.489 -2.371 -0.448; H 3.932 -0.659 -0.672; H 4.332 -1.850 -1.929; H 2.782 0.741 -2.516; H 1.511 0.014 -3.532; H 3.194 -0.527 -3.683; H -0.014 3.726 -0.936; H -1.599 4.509 -1.074; H -1.278 3.016 -1.973; H -0.345 3.812 1.625; H -1.807 3.106 2.363; H -1.931 4.568 1.351; H -3.624 2.033 0.853; H -3.400 1.987 -0.915; H -3.654 3.542 -0.092; H -0.330 1.000 -2.317; H -2.067 0.610 -2.389; H -0.856 -0.539 -3.027; H 1.455 1.810 -1.041; H 2.884 1.428 -0.046; H 1.703 2.652 0.502; H -3.035 -0.946 -0.830; H -2.011 -1.834 0.315; H 2.673 0.042 1.910; H 1.078 -0.496 2.469"}, "AlC7ClH17N (the monomer)": {"search": "The learned potential OrbMol-v2 relaxed 56 shaken starts, with its groups turned and its ligands swung about the metal. DFT relaxed the shape that it has in the crystal's start, and the potential's lowest. The second ended lower, by 1.6 kJ/mol.", "net_unpaired_electrons": 0, "ligand_atoms_at_bonding_distance": "Al has 1 C and 1 Cl and 1 N", "dipole_D": 2.25, "structure_Å": "Cl 0.038 1.173 -2.285; Al 0.088 0.174 -0.409; N -0.893 -1.312 -0.305; C -1.712 -1.834 -1.394; C -2.278 -2.042 1.664; C 0.351 1.108 2.337; C 1.785 2.266 0.645; C 2.358 -0.055 1.380; C -0.950 -2.129 0.907; C 1.199 0.909 1.067; H -1.571 -1.230 -2.301; H -2.790 -1.826 -1.152; H -1.430 -2.879 -1.630; H -2.248 -2.668 2.569; H -3.122 -2.387 1.049; H -2.480 -1.003 1.969; H -0.080 0.166 2.713; H -0.479 1.816 2.178; H 0.983 1.523 3.147; H 2.413 2.672 1.462; H 1.001 3.010 0.429; H 2.417 2.187 -0.253; H 3.023 -0.202 0.512; H 2.010 -1.048 1.708; H 2.979 0.358 2.200; H -0.133 -1.825 1.582; H -0.750 -3.188 0.640"}}}, "run_times": ["r²SCAN single point on a molecule, to choose its spin, in VASP, 2 runs (27 to 54 atoms): 53 to 67 s each on 16 vCPUs (Intel Xeon).", "rev-vdW-DF2 relaxation of a crystal and its cell in VASP (216 atoms): 405 s on 32 vCPUs (AMD EPYC).", "single points on a crystal, up to r²SCAN+rVV10, in VASP (216 atoms): 477 s on 32 vCPUs (AMD EPYC).", "single points on a crystal, up to PBE0, in VASP (216 atoms): 1,993 s on 32 vCPUs (AMD EPYC).", "rev-vdW-DF2 single point on a molecule in its crystal's shape, in VASP (54 atoms): 143 s on 16 vCPUs (AMD EPYC).", "a search of a molecule's shapes, with the learned potential OrbMol-v2, 3 runs (27 to 54 atoms): 96 to 379 s each on 8 vCPUs (AMD EPYC, Intel Xeon).", "rev-vdW-DF2 relaxation of a molecule in VASP, 4 runs (27 to 54 atoms): 332 to 425 s each on 16 vCPUs (AMD EPYC).", "single points on a molecule, up to r²SCAN+rVV10, in VASP, 2 runs (27 to 54 atoms): 175 to 357 s each on 16 vCPUs (AMD EPYC).", "single points on a molecule, up to PBE0, in VASP, 2 runs (27 to 54 atoms): 113 to 370 s each on 16 vCPUs (AMD EPYC)."]}